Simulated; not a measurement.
{"formula": "MgScRhO4", "space_group": "Imma", "property": "spin–orbit splittings at the band edges", "method": {"name": "r²SCAN with spin–orbit coupling", "program": "dft", "known_error": "In our tests on 11 semiconductors with no atom heavier than tellurium, r²SCAN's split-off energies were typically 5% under the measured ones (in Carrier and Wei, arXiv:cond-mat/0403409), while its gaps are usually too narrow, and its spin splittings have had only one test against measurement (Sakano et al., arXiv:1205.3005)."}, "notes": ["The bands, and so the gap, were made self-consistent with spin–orbit coupling, with no atom moved.", "The crystal has an inversion, which with time reversal keeps every level twofold, so no band's spins are split.", "Coordinates of k are in the reciprocal axes of the conventional cell.", "The remaining notes are on the crystal's structure and ground state.", "In our tests on compounds of Rh, Ir, Pd, Pt or Au with oxygen or a halogen, the gap in r²SCAN was typically 30 to 50% narrower than HSE06's, which may itself be too wide."], "values": {"r²SCAN_gap_without_the_coupling_eV": 1.38, "r²SCAN_gap_with_the_coupling_eV": 1.39, "valence_top_at": "zone-boundary point k = (0, 0, 1)", "conduction_bottom_at": "zone-boundary point k = (0, 0, 1)", "valence_spin_splitting_meV": 0, "valence_spin_splitting_coefficient_α_eV_Å": 0, "conduction_spin_splitting_meV": 0, "conduction_spin_splitting_coefficient_α_eV_Å": 0}, "structure": {"cell": {"a": 6.171, "b": 6.168, "c": 8.376}, "sites": [["Mg", "4e", 0, 0.25, 0.6334], ["Sc", "4c", 0.25, 0.25, 0.25], ["Rh", "4a", 0, 0, 0], ["O", "8h", 0, 0.0215, 0.2471], ["O", "8i", 0.2249, 0.25, 0.9969]], "relaxed_in": "r²SCAN", "starting_structure": "a calculated one from the Alexandria database"}, "ground_state": {"method": "r²SCAN", "program": "dft", "energy_above_hull_meV_per_atom": 9, "magnetic_order": "none"}, "notes_on_the_results": {"notes": ["Without the coupling, neither edge is a threefold level that lies clear of the other bands, so no split-off energy is given."]}, "run_times": {"this_property": ["r²SCAN+SOC single point with band energies (14 atoms, 4×4×4 k-mesh, with a search for the band edges over many further k-points): 10 s on 16 vCPUs (AMD EPYC)."]}}